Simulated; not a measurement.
{"formula": "NaBaUCl6", "space_group": "P-31c", "property": "refractive index and optical absorption", "method": {"name": "r²SCAN+U by independent particles, moved to HSE06's gap, without excitons, local fields, phonons or spin–orbit coupling", "program": "dft", "known_error": "We have no test on magnets, and in our tests on 54 other crystals with direct gaps over 1.2 eV, it missed the refractive index measured below the gap by 3% on average."}, "notes": ["In a magnet one shift for all transitions is crude, and those within an ion's own shell, which colour many such crystals, are missing. With uranium, spin–orbit coupling could lower the edge by anything from almost nothing to about 1.2 eV, and no value from this spectrum is corrected for that. If p, d or f levels of uranium form a band edge, spin–orbit coupling mixes them, which can brighten a weak or forbidden transition, though not one that parity forbids. r²SCAN+U misplaces the f levels of uranium, so the transitions from or to them are unreliable.", "Spin–orbit coupling, which is left out, splits a partly filled f shell, and may change the gap and this spectrum markedly.", "The onsets share the error of HSE06's gap. We have no test on such magnets, and in our tests on four magnetic dioxides of actinides HSE06 missed the measured gap by 0.3 eV on average.", "The remaining notes are on the crystal's structure and ground state.", "The ground state's moments on uranium are the spins alone, without the orbital moments that spin–orbit coupling brings. The real moments on uranium, and their order, may be quite different, or they may vanish.", "In our tests on UO₂, CeO₂ and CeF₃, the gap in r²SCAN+U was about 1 to 3 eV too narrow (against the measured gaps in Chen and Kaltsoyannis, J. Phys. Chem. C 126, 11426, 2022; Lukens et al., Chemical Science, 2023; and Itoh et al., Journal of Luminescence, 2009).", "With spin–orbit coupling a gap in r²SCAN+U is usually too narrow, so it needn't be nearer the real one than the gap without.", "r²SCAN+U can choose the wrong magnetic order, or give one to a crystal that really has none."], "caution": "The crystal's structure or ground state is in some doubt; see the notes after the results.", "structure": {"cell": {"a": 7.163, "c": 13.262}, "sites": [["Na", "2c", "1/3", "2/3", 0.25], ["Ba", "2b", 0, 0, 0], ["U", "2d", "2/3", "1/3", 0.25], ["Cl", "12i", 0.0025, 0.3558, 0.633]], "relaxed_in": "r²SCAN+U (U = 1 eV on uranium)", "starting_structure": "a calculated one from the Alexandria database"}, "values": {"refractive_index_at_long_wavelengths": 1.68, "electronic_permittivity": 2.81, "refractive_index_at_589_nm": 1.71, "refractive_index_at_589_nm_by_polarisation": {"across c": 1.71, "along c": 1.7}, "birefringence_at_long_wavelengths": 0.01, "birefringence_at_589_nm": 0.01, "abbe_number": 24, "onset_of_direct_absorption_at_1_per_μm_eV": 3.38, "onset_above_band_gap_eV": 0.03, "onset_of_direct_absorption_at_10_per_μm_eV": 3.71, "direct_absorption_at_589_nm_per_μm": 0, "efficiency_of_an_ideal_solar_cell_0.5_μm_thick_by_direct_absorption_percent": 1.8}, "ground_state": {"method": "r²SCAN+U", "program": "dft", "energy_above_hull_meV_per_atom": 60, "magnetic_order": "ferromagnetic", "kind_of_order_is_decided_in_this_method": false}, "notes_on_the_results": {"notes": ["Every transition is moved up by 0.78 eV, which makes the least direct gap 3.35 eV, as in HSE06. That is also its band gap.", "The transition across r²SCAN+U's least direct gap, at M, is weak: its Kane energy 2|p|²/m is 0.03 eV, as a mean over polarisations (0.02 across c and 0.05 along c). That is summed over the 6 transitions within about 0.03 eV of the lowest. No transition at that point up to 3.0 eV higher has a mean Kane energy of 1 eV.", "The polarisations' onsets lie close together: their spread, from where one reaches 1 per μm to where all do, is 0.03 eV.", "Up to 10 eV, the mean ε₂, smoothed by 0.1 eV, has peaks of 1.4 at 3.8 eV and 4.0 at 8.6 eV.", "The remaining notes are on the crystal's structure and ground state.", "The magnetic order is undecided, since the lowest states are too close to rank with confidence. The spins lie 7.2 Å or more apart and hardly couple, so they would be paramagnetic at all but the lowest temperatures.", "The gap depends on the order: in r²SCAN+U and on the same k-points, another state, with opposed spins and no net moment, has a gap that is 0.08 eV wider."]}, "run_times": {"this_property": ["HSE06 single point with band energies (18 atoms, 18 k-points, bands at 2 k-points, spin-polarised): 5.2 min on 16 vCPUs (Intel Xeon).", "HSE06 single point with band energies (18 atoms, 18 k-points, bands at 2 k-points, spin-polarised): 3.7 min on 32 vCPUs (Intel Xeon).", "PBEsol+U single point, 7 runs (18 atoms, 2×2×2 k-mesh, spin-polarised): 24 s to 6.7 min each on 4 vCPUs (Intel Xeon), summing to 26 min.", "PBEsol+U search for the lowest filling of the orbitals (18 atoms, 2×2×2 k-mesh, spin-polarised, light settings): 7.6 min on 4 vCPUs (Intel Xeon).", "r²SCAN+U single point with independent-particle optics, 2 runs (18 atoms, 75 k-points, spin-polarised): 54 s (1 k-point for the optics, 76 empty bands) and 14 min (136 empty bands, k·p interpolation between the k-points) on 16 vCPUs (Intel Xeon).", "Together these used 9.5 vCPU-hours."]}}